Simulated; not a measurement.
{"material": "amorphous SiO₂/largely crystalline HfO₂ with an oxide layer of Gd, at 3.6×10¹⁴ cations/cm²", "family": "thinner and thicker dipole layers between amorphous silica and largely crystalline hafnia", "design": {"dopant": "Gd", "codopant": null, "share": 50, "cations": 4}, "added_cations_1e14_per_cm2": {"Gd": 3.63}, "method": "Learned potentials made this structure. NEP89 quenched the two films, and PET-MAD relaxed them, and then, with every mass set to 25 u, melted the middle of the stack at 5000 K, held it at 3200 K for 4.5 ps, cooled it to 1400 K in 9 ps and then to 100 K, and relaxed it. r²SCAN in VASP at 420 eV (PAW, Γ point, dipole correction) then relaxed it for up to 12 steps, towards 0.12 eV/Å. Atoms tagged 0 stayed where the potentials put them, and those tagged 2 moved as one body. A threshold shift is the vacuum step of a blank, which is the same stack with a layer of HfO₂, less this stack's. The learned potential is poor for open 4f shells, so it melted Y in place of Gd, and only the DFT relaxation tells the two apart. There Gd is trivalent, with its 4f electrons held in the core, so their levels are left out of the gap. Our DFT code has no PAW file of Eu, Gd or Yb with 4f in the core, so VASP calculated these cells. The undoped ones are our DFT code's. The blank's layer has as many cations as this one. What HSE06 adds to the blank is taken from a blank with eight. No cell was tested for whether bonds still join the silica to the hafnia.", "check_against_measurements": "At this dose the method failed its check. With La, Al and Y, mean shifts from the blank were 0.165 V off, where predicting no shift gives 0.166, though the three came out in the measured order. From the stack with no layer, which wasn't the check's zero, they were 0.05 V off. The measured values were interpolated or scaled from other doses, and the other elements and quantities are unchecked at this one. Measured with Gd alone, in other stacks: about −0.35 V from a cap of unknown dose, though +0.11 V without the gate's silicon overlayer (Caraveo-Frescas et al., Applied Physics Letters, 2012).", "limits": "There is no silicon channel, gate metal or fixed charge, and the layer was put at the interface by hand. The potentials have no explicit long-range electrostatics. PET-MAD's energies favour large dipoles more than r²SCAN's do, so it probably exaggerates differences between layers. The slab's free faces can set its gap. The melt's height is fixed by an assumed volume for each oxide, which the added thickness mostly repeats.", "note": "This is one small glass. Its step scatters from glass to glass by 0.6 to 1.2 V, depending on the layer, so only the mean of many is a prediction. A state's shares are of its weight inside VASP's PAW spheres, and another division would give other shares.", "zero_of_the_shifts": "The blank only adds HfO₂ to HfO₂, which should shift nothing, yet its vacuum step lies 0.21 ± 0.05 V from that of the stack with no layer, for an unknown cause. So the zero of these shifts is unsure by about that much, and those from the blank were mostly more negative than the measured ones.", "threshold_shift_of_all_cells_V": {"mean": -0.266, "standard_error": 0.08, "cells": 127, "mean_from_the_stack_with_no_layer": -0.051}, "r2SCAN": {"vacuum_step_hafnia_less_silica_eV": -1.515, "slab_gap_eV": 3.965, "highest_filled_state_shares": {"O": 0.9, "Si": 0.0, "Hf": 0.06, "Gd": 0.04}, "lowest_empty_state_shares": {"O": 0.15, "Si": 0.0, "Hf": 0.84, "Gd": 0.01}, "threshold_shift_V": -0.801, "largest_force_left_eV_per_angstrom": 0.169, "dopants": {"Gd": {"effective_coordination_number": 4.81, "oxygen_bond_angstrom": 2.276, "share_of_its_oxygens_on_Si": 0.37, "share_of_its_oxygens_on_Hf": 0.84}}, "Si_O_Si_bridges": 44, "oxygens_on_one_Si": 8, "O_O_bonds": 0}, "structure_from_the_learned_potentials": {"cell_angstrom": [10.5, 10.5, 28.0], "elements": "O O Si O Si O O O O O Si Si O O O O O O O Si O O Si O O O O O Si O O O O Si O Si O Si O O Si O O O Si O O O Si O Si Si Si Si Si O O O O O O O O O Si Si Si Si O Si O Si Hf O O O Hf Hf O O O O O O Hf Hf O O O O O O O O O O O O O O O Hf Hf O O Hf Hf O O Hf Hf O O O Hf O O Hf Hf Hf O Hf O O O O O Hf O O Hf Hf O Hf O O O O Hf Hf O O Hf Hf Gd Gd O Gd O Gd O O O O", "tags": "0001001101111000001110110011010100000101011001001011111111001111100000001122122121212221211112212222221121111222212211221121211222112111121211121111111111", "positions_angstrom": [[3.497, 2.172, 6.265], [4.709, 10.22, 8.592], [0.591, 2.062, 8.627], [7.331, 2.478, 9.162], [2.102, 1.363, 6.275], [1.678, 7.81, 5.167], [2.964, 1.94, 13.977], [4.217, 7.706, 13.605], [9.574, 1.588, 8.283], [8.698, 0.468, 10.452], [7.148, 3.981, 9.613], [10.393, 5.976, 11.931], [3.724, 3.698, 12.205], [1.025, 2.388, 5.61], [9.637, 4.157, 6.358], [4.038, 8.484, 5.819], [7.383, 0.137, 8.234], [5.687, 0.768, 6.425], [4.738, 7.839, 10.88], [4.69, 4.711, 11.348], [10.418, 6.303, 10.34], [10.448, 8.305, 8.9], [4.528, 1.036, 9.615], [6.036, 4.041, 10.772], [1.365, 6.654, 7.548], [8.922, 6.267, 7.979], [8.069, 7.43, 10.133], [2.339, 7.739, 9.814], [2.509, 8.99, 5.925], [10.317, 0.48, 12.595], [2.26, 10.498, 5.4], [3.096, 1.198, 10.309], [4.19, 7.248, 8.196], [8.236, 1.189, 9.102], [9.948, 6.637, 5.632], [6.011, 10.142, 7.566], [7.526, 5.428, 5.938], [3.823, 7.087, 9.763], [5.747, 3.474, 6.34], [4.975, 10.21, 12.965], [4.978, 2.168, 6.88], [8.837, 6.23, 12.435], [0.209, 4.375, 11.952], [4.911, 2.234, 8.523], [9.001, 5.64, 6.487], [6.786, 7.863, 12.551], [5.216, 6.1, 6.3], [1.629, 1.094, 7.824], [9.764, 3.449, 11.015], [0.963, 3.523, 7.987], [5.228, 7.39, 12.375], [9.434, 7.074, 9.29], [5.91, 0.89, 12.446], [4.164, 3.019, 13.706], [8.185, 7.592, 11.76], [3.842, 5.503, 10.201], [2.924, 1.41, 17.394], [4.202, 4.145, 14.875], [6.573, 4.87, 8.393], [2.074, 9.091, 7.478], [7.472, 0.519, 12.754], [5.655, 1.045, 10.827], [8.898, 2.52, 11.986], [0.437, 2.452, 10.265], [8.859, 0.878, 12.014], [6.244, 4.941, 6.786], [4.938, 7.596, 6.828], [1.471, 7.997, 8.473], [6.199, 8.6, 7.1], [1.042, 6.544, 5.949], [1.518, 5.007, 5.665], [0.704, 3.779, 6.385], [0.588, 9.337, 16.299], [4.597, 2.899, 18.997], [6.397, 6.579, 21.018], [9.897, 4.056, 20.828], [6.432, 2.094, 18.955], [8.147, 5.464, 21.31], [8.143, 9.343, 22.763], [10.061, 7.51, 16.923], [6.397, 4.054, 20.826], [6.578, 3.321, 17.288], [2.897, 6.578, 21.019], [1.855, 8.362, 14.781], [4.646, 5.464, 21.31], [1.145, 0.216, 21.295], [8.15, 6.904, 22.83], [9.303, 8.695, 12.012], [9.896, 1.335, 21.01], [3.292, 6.263, 16.695], [5.198, 0.342, 18.912], [9.758, 8.953, 14.739], [2.318, 3.804, 17.574], [4.644, 9.344, 22.767], [4.647, 6.903, 22.833], [10.148, 2.712, 17.063], [6.394, 9.307, 20.814], [4.645, 4.09, 22.779], [9.897, 6.581, 21.008], [4.645, 1.648, 22.824], [9.897, 9.31, 20.812], [6.398, 8.053, 22.4], [3.506, 9.543, 14.103], [4.636, 8.368, 18.514], [2.897, 9.304, 20.813], [6.653, 9.044, 18.624], [9.737, 1.303, 18.6], [7.828, 0.326, 19.14], [8.696, 4.303, 10.117], [1.146, 5.464, 21.308], [9.897, 8.052, 22.395], [1.147, 4.09, 22.78], [1.146, 1.647, 22.826], [8.766, 5.391, 18.801], [2.897, 8.053, 22.4], [2.896, 1.331, 21.008], [2.088, 8.84, 17.712], [1.517, 2.54, 16.012], [9.897, 2.797, 22.408], [6.396, 2.797, 22.406], [1.359, 4.163, 14.945], [8.494, 4.092, 17.325], [8.145, 4.09, 22.782], [9.82, 10.257, 17.485], [2.895, 4.054, 20.824], [2.141, 9.924, 12.63], [4.408, 5.617, 19.108], [4.645, 0.215, 21.294], [1.142, 6.903, 22.83], [6.396, 1.331, 21.012], [0.432, 8.949, 13.158], [3.069, 6.99, 18.528], [8.146, 1.648, 22.828], [2.655, 2.58, 19.038], [1.121, 1.216, 19.306], [8.105, 7.929, 19.279], [1.207, 6.324, 19.203], [1.145, 9.343, 22.766], [9.796, 7.06, 18.81], [8.146, 0.218, 21.294], [8.13, 5.412, 15.966], [7.011, 8.685, 16.766], [3.701, 10.054, 17.639], [2.896, 2.797, 22.404], [4.548, 4.423, 17.202], [2.48, 5.99, 14.678], [0.911, 6.834, 12.843], [1.881, 1.472, 12.039], [5.229, 5.771, 12.435], [8.276, 7.522, 15.583], [4.292, 9.939, 15.85], [1.164, 0.591, 15.503], [8.337, 2.74, 18.997], [5.549, 2.248, 13.312]]}, "structure_after_r2SCAN": {"cell_angstrom": [10.5, 10.5, 28.0], "elements": "O O Si O Si O O O O O Si Si O O O O O O O Si O O Si O O O O O Si O O O O Si O Si O Si O O Si O O O Si O O O Si O Si Si Si Si Si O O O O O O O O O Si Si Si Si O Si O Si Hf O O O Hf Hf O O O O O O Hf Hf O O O O O O O O O O O O O O O Hf Hf O O Hf Hf O O Hf Hf O O O Hf O O Hf Hf Hf O Hf O O O O O Hf O O Hf Hf O Hf O O O O Hf Hf O O Hf Hf Gd Gd O Gd O Gd O O O O", "tags": "0001001101111000001110110011010100000101011001001011111111001111100000001122122121212221211112212222221121111222212211221121211222112111121211121111111111", "positions_angstrom": [[3.497, 2.172, 6.265], [4.709, 10.22, 8.592], [0.591, 2.062, 8.627], [7.345, 2.486, 9.154], [2.102, 1.363, 6.275], [1.678, 7.81, 5.167], [3.07, 2.017, 14.017], [4.252, 7.758, 13.552], [9.574, 1.588, 8.283], [8.708, 0.488, 10.456], [7.164, 3.987, 9.607], [10.426, 6.003, 11.909], [3.768, 3.739, 12.188], [1.025, 2.388, 5.61], [9.637, 4.157, 6.358], [4.038, 8.484, 5.819], [7.383, 0.137, 8.234], [5.687, 0.768, 6.425], [4.776, 7.882, 10.85], [4.734, 4.752, 11.329], [10.422, 6.29, 10.31], [10.448, 8.305, 8.9], [4.549, 1.039, 9.613], [6.063, 4.05, 10.77], [1.365, 6.654, 7.548], [8.922, 6.267, 7.979], [8.076, 7.44, 10.126], [2.346, 7.752, 9.814], [2.509, 8.99, 5.925], [10.361, 0.524, 12.568], [2.26, 10.498, 5.4], [3.127, 1.223, 10.321], [4.19, 7.248, 8.196], [8.236, 1.189, 9.102], [9.948, 6.637, 5.632], [6.011, 10.142, 7.566], [7.526, 5.428, 5.938], [3.837, 7.117, 9.761], [5.747, 3.474, 6.34], [5.01, 10.226, 12.915], [4.978, 2.168, 6.88], [8.882, 6.292, 12.439], [0.222, 4.399, 11.943], [4.911, 2.234, 8.523], [9.001, 5.64, 6.487], [6.837, 7.922, 12.538], [5.216, 6.1, 6.3], [1.629, 1.094, 7.824], [9.772, 3.471, 11.011], [0.963, 3.523, 7.987], [5.281, 7.449, 12.345], [9.434, 7.078, 9.277], [5.958, 0.898, 12.412], [4.264, 3.081, 13.673], [8.231, 7.647, 11.742], [3.864, 5.536, 10.201], [3.071, 1.474, 17.277], [4.356, 4.247, 14.781], [6.573, 4.87, 8.393], [2.074, 9.091, 7.478], [7.512, 0.526, 12.759], [5.706, 1.048, 10.795], [8.909, 2.548, 11.988], [0.433, 2.472, 10.256], [8.891, 0.905, 12.012], [6.244, 4.941, 6.786], [4.938, 7.596, 6.828], [1.471, 7.997, 8.473], [6.199, 8.6, 7.1], [1.042, 6.544, 5.949], [1.518, 5.007, 5.665], [0.704, 3.779, 6.385], [0.699, 9.357, 16.215], [4.759, 3.006, 18.819], [6.544, 6.699, 20.823], [10.044, 4.176, 20.633], [6.585, 2.184, 18.783], [8.294, 5.584, 21.115], [8.289, 9.463, 22.569], [10.183, 7.53, 16.742], [6.544, 4.174, 20.631], [6.754, 3.364, 17.113], [3.043, 6.698, 20.824], [1.926, 8.397, 14.688], [4.793, 5.584, 21.115], [1.292, 0.336, 21.101], [8.297, 7.024, 22.635], [9.364, 8.741, 11.957], [10.043, 1.455, 20.815], [3.411, 6.38, 16.584], [5.331, 0.443, 18.758], [9.865, 9.058, 14.656], [2.494, 3.873, 17.369], [4.791, 9.464, 22.572], [4.793, 7.023, 22.638], [10.282, 2.735, 16.893], [6.54, 9.427, 20.619], [4.792, 4.21, 22.584], [10.044, 6.701, 20.813], [4.791, 1.768, 22.629], [10.044, 9.43, 20.617], [6.544, 8.173, 22.205], [3.548, 9.589, 14.071], [4.774, 8.463, 18.396], [3.043, 9.424, 20.618], [6.794, 9.122, 18.475], [9.89, 1.394, 18.447], [7.953, 0.425, 18.944], [8.707, 4.319, 10.109], [1.292, 5.584, 21.114], [10.044, 8.172, 22.2], [1.294, 4.21, 22.586], [1.293, 1.767, 22.632], [8.899, 5.474, 18.615], [3.043, 8.173, 22.206], [3.042, 1.451, 20.813], [2.221, 8.901, 17.608], [1.69, 2.564, 15.866], [10.043, 2.917, 22.213], [6.543, 2.917, 22.211], [1.472, 4.161, 14.783], [8.654, 4.127, 17.164], [8.292, 4.21, 22.587], [10.025, 10.254, 17.48], [3.041, 4.174, 20.63], [2.201, 10.031, 12.616], [4.568, 5.742, 18.967], [4.791, 0.335, 21.099], [1.288, 7.023, 22.635], [6.543, 1.451, 20.817], [0.506, 9.014, 13.085], [3.2, 7.098, 18.406], [8.293, 1.768, 22.633], [2.819, 2.7, 18.868], [1.266, 1.376, 19.144], [8.25, 8.017, 19.111], [1.338, 6.384, 19.034], [1.292, 9.463, 22.571], [9.929, 7.131, 18.64], [8.293, 0.338, 21.1], [8.252, 5.448, 15.836], [7.112, 8.719, 16.622], [3.823, 10.131, 17.545], [3.043, 2.917, 22.209], [4.758, 4.554, 17.06], [2.562, 6.048, 14.59], [0.959, 6.891, 12.767], [1.913, 1.602, 12.048], [5.292, 5.826, 12.393], [8.346, 7.558, 15.379], [4.407, 10.005, 15.763], [1.328, 0.582, 15.409], [8.486, 2.829, 18.853], [5.612, 2.273, 13.251]]}, "run_times": ["melt and quench of 2 cells with the learned potential PET-MAD, 64 runs (154 atoms): 1,945 to 4,539 s each on 4 vCPUs (AMD EPYC, Intel Xeon).", "r²SCAN relaxation in VASP, 128 runs (154 atoms): 628 to 22,147 s each on 16 vCPUs (AMD EPYC, Intel Xeon).", "HSE06 single point in VASP, 4 runs (154 atoms): 990 to 1,889 s each on 16 vCPUs (AMD EPYC)."]}